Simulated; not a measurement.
{"material": "amorphous SiO₂/largely crystalline HfO₂ with an oxide layer of 50% Ge and 50% Ti", "family": "dipole layers between amorphous silica and largely crystalline hafnia", "design": {"dopant": "Ge", "codopant": "Ti", "share": 50}, "added_cations_1e14_per_cm2": {"Ge": 3.63, "Ti": 3.63}, "method": "Learned potentials made this structure. NEP89 quenched the two films, and PET-MAD relaxed them, and then, with every mass set to 25 u, melted the middle of the stack at 5000 K, held it at 3200 K for 4.5 ps, cooled it to 1400 K in 9 ps and then to 100 K, and relaxed it. r²SCAN at 500 eV (PAW, Γ point, dipole correction) then relaxed it for up to 12 steps, towards 0.12 eV/Å. Atoms tagged 0 stayed where the potentials put them, and those tagged 2 moved as one body. The undoped stacks' and crystalline oxides' values were calculated beforehand in the DFT code, with the same PAW files. A threshold shift is the vacuum step of a blank, which is the same stack with a layer of HfO₂, less this stack's.", "check_against_measurements": "This method missed its check: for six elements, differences between mean shifts were 0.32 V off, where 0.25 was allowed and predicting no change gives 0.44. That supports a large change's direction, and not its size. The other quantities are unchecked. No measured shift was compared for Ge. Measured with Ti alone, in other stacks: about +0.25 V for 1 nm of its oxide (Maeng et al., Applied Physics Letters 96, 082905, 2010).", "limits": "There is no silicon channel, gate metal or fixed charge, and the layer was put at the interface by hand. The potentials have no explicit long-range electrostatics. PET-MAD's energies favour large dipoles more than r²SCAN's do, so it probably exaggerates differences between layers. The slab's free faces can set its gap. The melt's height is fixed by an assumed volume for each oxide, which the added thickness mostly repeats.", "note": "This is one small glass. Its step scatters from glass to glass by 0.6 to 1.2 V, depending on the layer, so only the mean of many is a prediction. A state's shares are as the DFT code divides it among the atoms, and another division would give other shares.", "zero_of_the_shifts": "The blank only adds HfO₂ to HfO₂, which should shift nothing, yet its vacuum step lies 0.26 ± 0.05 V from that of the stack with no layer, for an unknown cause. So the zero of these shifts is unsure by about that much, and those from the blank were mostly more negative than the measured ones. This layer's mean shift is negative from the blank and positive from the stack with no layer, so the calculation doesn't show which way it moves a threshold.", "threshold_shift_of_all_cells_V": {"mean": -0.12, "standard_error": 0.07, "cells": 124, "mean_from_the_stack_with_no_layer": 0.134}, "r2SCAN": {"vacuum_step_hafnia_less_silica_eV": -0.9, "slab_gap_eV": 2.448, "highest_filled_state_shares": {"O": 0.95, "Si": 0.0, "Hf": 0.05, "Ti": 0.0, "Ge": 0.0}, "lowest_empty_state_shares": {"O": 0.21, "Si": 0.01, "Hf": 0.01, "Ti": 0.76, "Ge": 0.01}, "threshold_shift_V": -1.006, "largest_force_left_eV_per_angstrom": 0.089, "dopants": {"Ge": {"effective_coordination_number": 4.33, "oxygen_bond_angstrom": 1.807, "share_of_its_oxygens_on_Si": 0.31, "share_of_its_oxygens_on_Hf": 0.44}, "Ti": {"effective_coordination_number": 4.2, "oxygen_bond_angstrom": 1.852, "share_of_its_oxygens_on_Si": 0.38, "share_of_its_oxygens_on_Hf": 0.5}}, "Si_O_Si_bridges": 41, "oxygens_on_one_Si": 14, "O_O_bonds": 0}, "structure_from_the_learned_potentials": {"cell_angstrom": [10.5, 10.5, 29.0], "elements": "O O O O O Si O Si O O O O Si O Si O Si O Si O O O O Si O Si Si Si O Si O O O Si O Si Si O Si Si O O Si O O Si O Si O O O O O O O Si Si O O O O Si O O O O O O Si O O Si O Hf O O O O Hf Hf O O Hf O O Hf O O Hf O Hf O O O O O Hf O Hf O O O O O O O Hf O O O Hf Hf Hf O O Hf O Hf Hf O O O Hf Hf Hf O O O O O O Hf Hf Hf O O Hf O O O O O O Hf O Ti O O O O Ge O O O Ge O Ge Ti O Ge Ti Ti O O O O O O", "tags": "000101110101011001100000000101101110000000101101110011000101111110111101122221211211221121212222121122221221211221121212221111222112111211111212111111111111111111111111", "positions_angstrom": [[1.98, 3.914, 7.965], [7.871, 2.614, 8.082], [5.545, 5.747, 6.587], [5.256, 8.175, 10.479], [4.013, 0.08, 6.006], [2.347, 1.169, 12.1], [3.0, 6.686, 10.64], [2.274, 5.266, 10.994], [9.98, 6.447, 5.205], [3.668, 2.658, 14.549], [4.756, 4.007, 8.354], [6.426, 0.353, 11.455], [0.583, 4.335, 8.694], [7.311, 9.645, 9.391], [2.314, 8.95, 13.548], [0.914, 9.46, 8.944], [7.845, 2.907, 6.468], [3.25, 4.045, 10.528], [2.105, 10.39, 9.519], [8.814, 4.104, 5.946], [8.344, 1.584, 5.632], [6.611, 7.559, 8.264], [1.002, 4.284, 5.551], [5.262, 9.753, 6.623], [1.362, 9.98, 6.43], [8.335, 0.04, 6.154], [10.143, 5.045, 6.045], [10.351, 0.383, 15.563], [5.351, 8.254, 5.999], [5.732, 5.314, 12.406], [1.899, 2.603, 12.654], [2.798, 0.661, 8.258], [8.814, 6.165, 11.782], [7.78, 10.408, 10.718], [3.92, 1.022, 11.793], [9.176, 7.733, 5.843], [5.084, 4.227, 6.785], [10.095, 8.07, 7.14], [2.203, 3.553, 6.377], [0.196, 9.522, 7.495], [6.27, 3.27, 6.217], [4.989, 9.603, 8.21], [5.409, 1.576, 11.65], [9.394, 0.018, 7.41], [8.674, 1.206, 10.287], [4.762, 3.952, 9.959], [2.123, 1.965, 6.072], [3.705, 8.098, 11.01], [8.367, 9.191, 11.664], [5.528, 5.15, 10.789], [6.756, 10.362, 6.494], [8.835, 9.25, 5.226], [2.017, 5.21, 12.606], [2.039, 0.012, 13.198], [10.26, 2.956, 8.867], [2.582, 0.539, 6.659], [6.294, 7.138, 6.716], [3.044, 9.316, 10.229], [7.734, 7.048, 6.035], [4.548, 4.637, 13.309], [8.359, 3.851, 10.419], [8.487, 4.543, 11.876], [9.477, 3.673, 12.803], [8.34, 6.31, 16.317], [1.594, 0.902, 10.676], [10.331, 5.324, 7.648], [5.467, 2.552, 10.355], [0.915, 5.079, 10.106], [8.774, 2.607, 9.432], [5.765, 4.409, 15.732], [3.7, 4.014, 5.968], [5.994, 8.749, 9.149], [3.582, 3.206, 17.715], [1.94, 7.456, 22.268], [5.438, 0.773, 23.795], [0.19, 1.086, 21.969], [5.436, 3.58, 23.733], [5.837, 8.212, 19.574], [8.941, 2.206, 22.262], [9.549, 1.158, 18.578], [0.265, 2.573, 18.092], [1.938, 0.773, 23.79], [2.203, 6.451, 18.493], [3.29, 8.203, 18.026], [5.441, 8.833, 23.741], [5.441, 7.457, 22.272], [5.225, 1.711, 16.069], [8.895, 7.541, 20.01], [3.691, 10.122, 23.367], [1.883, 4.953, 19.796], [0.191, 10.124, 23.365], [3.028, 5.845, 16.754], [3.689, 1.088, 21.975], [8.94, 6.021, 23.792], [5.435, 6.02, 23.795], [7.194, 8.865, 21.79], [3.572, 3.639, 19.708], [0.189, 6.34, 21.973], [0.315, 3.758, 19.66], [2.576, 8.79, 15.132], [1.938, 6.02, 23.788], [3.689, 6.34, 21.972], [1.936, 3.58, 23.728], [7.189, 6.341, 21.98], [4.19, 5.501, 19.084], [3.683, 3.61, 21.778], [0.187, 4.869, 23.357], [1.957, 2.454, 20.174], [0.189, 8.86, 21.787], [8.866, 10.045, 19.772], [3.182, 1.868, 16.391], [3.686, 4.87, 23.359], [5.438, 2.206, 22.266], [9.048, 2.335, 20.178], [0.87, 8.207, 13.167], [7.191, 10.123, 23.371], [3.626, 0.037, 17.24], [1.938, 2.205, 22.259], [6.964, 0.962, 16.67], [1.943, 8.831, 23.736], [8.938, 3.582, 23.731], [0.184, 3.611, 21.774], [5.108, 9.024, 17.758], [4.888, 5.42, 17.192], [8.654, 6.191, 18.317], [7.438, 2.228, 15.013], [7.188, 3.614, 21.78], [7.19, 1.091, 21.981], [8.941, 8.832, 23.744], [0.692, 10.301, 18.55], [1.742, 7.634, 20.182], [7.188, 4.871, 23.364], [7.313, 3.518, 19.593], [0.144, 8.725, 19.673], [7.707, 2.236, 18.067], [8.944, 0.774, 23.792], [1.915, 9.324, 16.982], [9.597, 3.803, 15.67], [5.454, 2.81, 20.051], [6.483, 9.563, 16.055], [1.741, 3.91, 15.235], [3.698, 8.864, 21.785], [9.102, 0.577, 16.618], [8.941, 7.459, 22.273], [0.691, 7.82, 17.874], [5.58, 3.011, 14.634], [5.875, 2.283, 12.982], [0.427, 6.35, 15.106], [6.897, 5.153, 18.417], [9.956, 1.172, 14.236], [2.652, 3.89, 13.628], [7.112, 4.507, 12.771], [3.503, 8.344, 12.611], [8.569, 7.892, 14.208], [0.462, 4.858, 16.006], [5.668, 7.259, 16.713], [7.401, 9.052, 19.627], [9.05, 2.775, 14.335], [6.49, 10.392, 18.495], [10.337, 7.825, 14.503], [7.914, 7.591, 12.443], [7.378, 7.803, 16.138], [0.263, 5.278, 17.734], [7.932, 8.188, 17.86], [9.036, 4.796, 19.713], [6.239, 6.88, 12.682], [1.341, 0.779, 16.102], [10.478, 9.23, 15.602]]}, "structure_after_r2SCAN": {"cell_angstrom": [10.5, 10.5, 29.0], "elements": "O O O O O Si O Si O O O O Si O Si O Si O Si O O O O Si O Si Si Si O Si O O O Si O Si Si O Si Si O O Si O O Si O Si O O O O O O O Si Si O O O O Si O O O O O O Si O O Si O Hf O O O O Hf Hf O O Hf O O Hf O O Hf O Hf O O O O O Hf O Hf O O O O O O O Hf O O O Hf Hf Hf O O Hf O Hf Hf O O O Hf Hf Hf O O O O O O Hf Hf Hf O O Hf O O O O O O Hf O Ti O O O O Ge O O O Ge O Ge Ti O Ge Ti Ti O O O O O O", "tags": "000101110101011001100000000101101110000000101101110011000101111110111101122221211211221121212222121122221221211221121212221111222112111211111212111111111111111111111111", "positions_angstrom": [[1.98, 3.914, 7.965], [7.871, 2.614, 8.082], [5.545, 5.747, 6.587], [5.299, 8.196, 10.444], [4.013, 0.08, 6.006], [2.505, 1.245, 12.071], [3.03, 6.703, 10.564], [2.332, 5.281, 10.974], [9.98, 6.447, 5.205], [4.048, 2.762, 14.543], [4.756, 4.007, 8.354], [6.494, 0.354, 11.389], [0.583, 4.335, 8.694], [7.353, 9.665, 9.329], [2.536, 9.001, 13.478], [0.914, 9.46, 8.944], [7.845, 2.907, 6.468], [3.339, 4.069, 10.537], [2.105, 10.405, 9.529], [8.814, 4.104, 5.946], [8.344, 1.584, 5.632], [6.611, 7.559, 8.264], [1.002, 4.284, 5.551], [5.262, 9.753, 6.623], [1.362, 9.98, 6.43], [8.335, 0.04, 6.154], [10.143, 5.045, 6.045], [10.784, 0.521, 15.427], [5.351, 8.254, 5.999], [5.856, 5.443, 12.32], [2.138, 2.658, 12.736], [2.798, 0.661, 8.258], [8.91, 6.228, 11.686], [7.845, 10.42, 10.652], [4.056, 1.133, 11.676], [9.176, 7.733, 5.843], [5.084, 4.227, 6.785], [10.095, 8.07, 7.14], [2.203, 3.553, 6.377], [0.196, 9.522, 7.495], [6.27, 3.27, 6.217], [4.989, 9.603, 8.21], [5.561, 1.637, 11.618], [9.394, 0.018, 7.41], [8.724, 1.231, 10.258], [4.847, 4.016, 9.955], [2.123, 1.965, 6.072], [3.752, 8.102, 10.949], [8.492, 9.235, 11.578], [5.597, 5.274, 10.715], [6.756, 10.362, 6.494], [8.835, 9.25, 5.226], [2.138, 5.229, 12.585], [2.281, 0.061, 13.145], [10.26, 2.956, 8.867], [2.582, 0.539, 6.659], [6.294, 7.138, 6.716], [3.048, 9.332, 10.231], [7.734, 7.048, 6.035], [4.683, 4.77, 13.222], [8.386, 3.895, 10.372], [8.574, 4.614, 11.803], [9.627, 3.801, 12.702], [8.991, 6.676, 16.295], [1.67, 0.962, 10.687], [10.331, 5.324, 7.648], [5.647, 2.674, 10.371], [0.958, 5.062, 10.104], [8.78, 2.628, 9.417], [6.214, 4.669, 15.478], [3.7, 4.014, 5.968], [6.028, 8.772, 9.127], [4.236, 3.566, 17.608], [2.626, 7.801, 22.162], [6.124, 1.118, 23.69], [0.876, 1.431, 21.863], [6.122, 3.925, 23.628], [6.407, 8.504, 19.605], [9.627, 2.551, 22.157], [10.2, 1.45, 18.44], [0.981, 2.831, 17.944], [2.624, 1.118, 23.685], [2.793, 6.733, 18.406], [3.835, 8.479, 17.923], [6.127, 9.178, 23.636], [6.127, 7.802, 22.166], [5.701, 1.991, 16.103], [9.587, 7.832, 19.944], [4.377, 10.466, 23.261], [2.504, 5.255, 19.717], [0.877, 10.468, 23.259], [3.591, 6.142, 16.638], [4.375, 1.432, 21.87], [9.626, 6.365, 23.687], [6.121, 6.364, 23.69], [7.88, 9.21, 21.685], [4.23, 3.972, 19.624], [0.875, 6.684, 21.868], [0.961, 4.04, 19.539], [2.881, 8.87, 15.043], [2.624, 6.364, 23.683], [4.375, 6.685, 21.867], [2.622, 3.925, 23.622], [7.875, 6.686, 21.874], [4.795, 5.829, 18.962], [4.369, 3.954, 21.672], [0.873, 5.214, 23.252], [2.634, 2.767, 20.054], [0.875, 9.205, 21.682], [9.462, 10.347, 19.616], [3.606, 2.142, 16.411], [4.372, 5.215, 23.254], [6.124, 2.55, 22.161], [9.758, 2.631, 20.049], [1.074, 8.318, 13.094], [7.877, 10.468, 23.266], [4.105, 0.292, 17.14], [2.624, 2.55, 22.154], [7.456, 1.242, 16.674], [2.629, 9.176, 23.631], [9.624, 3.926, 23.626], [0.87, 3.956, 21.669], [5.64, 9.262, 17.771], [5.391, 5.598, 17.048], [9.262, 6.505, 18.293], [7.849, 2.404, 14.923], [7.874, 3.959, 21.675], [7.876, 1.436, 21.876], [9.627, 9.177, 23.639], [1.293, 10.58, 18.446], [2.399, 7.954, 20.071], [7.874, 5.215, 23.258], [7.97, 3.82, 19.496], [0.774, 9.025, 19.597], [8.32, 2.505, 17.993], [9.63, 1.119, 23.687], [2.429, 9.552, 16.875], [10.049, 3.973, 15.581], [6.111, 3.138, 19.952], [6.995, 9.829, 16.079], [2.225, 4.098, 15.272], [4.384, 9.208, 21.68], [9.606, 0.851, 16.533], [9.627, 7.804, 22.167], [1.231, 8.066, 17.805], [5.978, 3.14, 14.573], [6.093, 2.273, 12.962], [0.87, 6.488, 14.983], [7.531, 5.408, 18.314], [10.343, 1.298, 14.103], [2.971, 3.989, 13.592], [7.194, 4.569, 12.679], [3.68, 8.326, 12.55], [8.837, 7.997, 14.121], [0.891, 5.041, 15.949], [6.189, 7.495, 16.695], [7.955, 9.406, 19.564], [9.466, 2.909, 14.274], [6.985, 10.707, 18.499], [10.601, 7.924, 14.472], [8.085, 7.662, 12.41], [7.856, 8.074, 16.139], [0.808, 5.513, 17.658], [8.39, 8.463, 17.88], [9.676, 5.089, 19.647], [6.407, 6.977, 12.642], [1.785, 0.917, 15.938], [10.762, 9.37, 15.517]]}, "run_times": ["melt and quench of 2 cells with the learned potential PET-MAD, 64 runs (168 atoms): 2,103 to 5,665 s each on 4 vCPUs (AMD EPYC, Intel Xeon).", "r²SCAN relaxation, 126 runs (168 atoms): 106 to 608 s each on 16 vCPUs (AMD EPYC, Intel Xeon).", "HSE06 single point, 4 runs (168 atoms): 455 to 755 s each on 16 vCPUs (AMD EPYC)."]}